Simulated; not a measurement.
{"material": "amorphous Sb₄₀Se₅₂Te₈", "nominal_atomic_percent": {"Sb": 40.0, "Se": 52.0, "Te": 8.0}, "how_its_cells_were_made": "A learned potential (a NEP) cooled 6 melts of about 100 atoms (starting temperature 1200 K) at 0.7 to 2.1 K/ps, under 0.3 GPa, and another, PET-MAD, annealed them. VASP, in r²SCAN+rVV10 without spin, then relaxed each glass's atoms and volume at 0 K. The melts were cooled under a load, which was chosen to bring six trial glasses near their measured densities. So fast a quench leaves more disorder than a real glass has, and the composition may really crystallise or unmix.", "cell": "Number 1 of 6. One cell's values scatter about the glass's.", "atoms_in_the_cell": {"Sb": 40, "Se": 52, "Te": 8}, "structure": {"method": "A learned potential's quench, last relaxed in r²SCAN+rVV10 by our DFT code.", "cubic_cell_side_angstrom": 14.601, "positions_angstrom": {"Sb": [[5.88, 11.14, 0.39], [12.61, 3.22, 6.66], [4.03, 13.98, 6.44], [5.29, 8.95, 7.49], [12.3, 13.5, 0.84], [7.96, 12.84, 5.32], [10.73, 6.45, 8.91], [11.03, 14.36, 8.21], [5.26, 8.04, 11.98], [6.9, 8.63, 3.9], [8.21, 11.79, 12.01], [5.88, 4.43, 10.28], [14.51, 2.36, 13.0], [10.54, 1.0, 3.44], [1.73, 6.3, 7.91], [0.5, 14.44, 7.59], [13.49, 11.22, 8.9], [14.3, 11.12, 3.35], [8.63, 11.28, 8.7], [11.93, 9.35, 11.64], [4.74, 4.76, 2.15], [2.76, 2.2, 9.88], [7.69, 0.97, 9.63], [2.64, 8.91, 0.14], [2.43, 2.89, 5.43], [10.45, 1.88, 13.61], [6.26, 1.6, 13.06], [6.48, 1.78, 4.44], [13.57, 7.75, 0.76], [2.41, 9.38, 10.22], [11.75, 5.36, 12.32], [8.75, 3.61, 7.0], [10.42, 7.33, 4.91], [2.99, 9.19, 4.15], [2.8, 13.31, 12.54], [14.38, 6.26, 4.37], [1.11, 6.14, 12.04], [9.9, 9.9, 1.99], [2.21, 0.32, 1.35], [8.61, 4.41, 2.26]], "Se": [[0.86, 11.4, 10.67], [13.15, 10.44, 1.15], [2.96, 14.04, 8.81], [10.14, 13.26, 2.31], [10.64, 11.43, 12.8], [10.54, 3.88, 5.07], [10.7, 11.91, 7.21], [7.48, 13.04, 14.16], [4.76, 8.31, 2.4], [2.04, 8.92, 7.65], [1.16, 7.04, 2.29], [3.72, 10.59, 13.06], [10.51, 2.97, 8.75], [5.59, 0.13, 10.97], [8.63, 7.6, 2.14], [0.07, 11.98, 6.74], [8.01, 2.96, 11.37], [7.13, 6.31, 11.49], [9.96, 8.75, 10.03], [2.25, 11.24, 2.69], [7.56, 10.93, 2.71], [12.02, 2.37, 11.63], [12.17, 7.31, 6.89], [1.26, 0.6, 11.34], [4.32, 14.39, 14.44], [4.89, 10.54, 5.42], [1.74, 0.06, 5.21], [8.39, 1.79, 2.07], [3.86, 6.75, 13.85], [12.33, 1.55, 0.87], [1.16, 2.97, 7.72], [10.19, 4.4, 14.22], [13.94, 13.69, 2.87], [8.44, 6.09, 7.69], [13.87, 5.08, 13.86], [0.62, 3.73, 10.83], [11.12, 7.73, 13.55], [3.4, 6.05, 9.91], [6.74, 4.63, 0.46], [6.91, 13.09, 7.72], [12.67, 0.64, 6.15], [12.1, 6.43, 3.07], [7.91, 9.39, 7.11], [0.89, 13.31, 14.3], [4.9, 1.83, 6.75], [9.15, 0.52, 5.68], [10.82, 9.87, 4.42], [4.49, 2.21, 2.78], [9.4, 14.07, 10.86], [0.45, 8.72, 13.32], [5.98, 13.86, 3.9], [12.98, 13.59, 9.83]], "Te": [[13.83, 7.14, 10.16], [14.29, 3.42, 4.1], [3.3, 5.82, 5.62], [6.62, 5.16, 4.29], [1.89, 3.01, 0.59], [4.86, 10.76, 9.57], [4.28, 3.54, 12.47], [7.35, 9.15, 13.61]]}}, "density": {"method": "The volume that VASP's r²SCAN+rVV10 gave after the learned potential's quench.", "known_error": "It was about 4% under the measured density in 32 chalcogenide glasses and films.", "g_per_cm3": 5.33}, "thermal_conductivity": {"method": "Calculated by the harmonic theory of Allen and Feldman, in r²SCAN+rVV10 without spin, by our plane-wave PAW DFT code. That relaxed the cell's atoms again at its volume, to 0.003 eV/Å, and found its force constants by perturbation theory, at 300 eV and Γ. They were interpolated to 4×4×4 wavevectors, with the long-ranged forces of the Born charges. A mode's diffusivity sums its couplings to the others by the heat flux, and we gave that sum's delta function a Gaussian's standard deviation of 0.32 meV, which is four spacings of the lower half of the modes. The modes have Bose–Einstein statistics, and the structure is frozen at every temperature. Anharmonicity, the long free paths of sound waves, any electrons' heat and a film's interfaces are left out.", "known_error": "It usually reads low, and it failed its check on changes. For about 35 chalcogenide glasses and films at room temperature, it gave a median of about 0.75 of the measured value, and 0.6 to 1.15 for eight in ten. Most bulk selenides read about 0.7, as did Ge₂Sb₂Te₅, the best-measured film, while one laboratory's films and two Te-rich glasses mostly read high. It followed the changes among bulk Ge–Ga–Se glasses, but among like tellurides it did worse than assuming none. Other temperatures are unchecked, and many such glasses soften or crystallise below 600 K.", "at_300_k_w_per_m_k": 0.196, "along_x_y_and_z_at_300_k_w_per_m_k": [0.207, 0.197, 0.183], "by_temperature_w_per_m_k": {"100 K": 0.173, "150 K": 0.186, "200 K": 0.191, "250 K": 0.194, "300 K": 0.196, "400 K": 0.197, "500 K": 0.198, "600 K": 0.198}}, "dielectric_response": {"method": "Perturbation theory in r²SCAN+rVV10 by our DFT code, on one shifted k-point, with the ions' part from the harmonic modes at Γ. One soft mode can dominate that part in a cell.", "known_error": "These weren't checked against measurements, and defect levels in a quenched cell's gap can inflate them. In 99 chalcogenide cells the electronic constant was a median 6% above that of a method in VASP, and the static one 9%.", "electronic_dielectric_constant": 11.6, "static_dielectric_constant": 34.7, "mean_born_charges_e": {"Sb": 3.49, "Se": -2.38, "Te": -1.95}}, "notes_on_the_results": {"remarks": ["2 of the 6 melts showed Bragg peaks at first, and ended amorphous only when cooled again, faster."]}, "run_times": ["r²SCAN+rVV10 relaxation, perturbation theory with a field and Allen–Feldman sums in our DFT code (100 atoms): 1,084 s on 16 vCPUs (AMD EPYC)."]}